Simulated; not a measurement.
{"formula": "MgMo2O4", "space_group": "Fd-3m", "property": "dielectric response", "method": {"name": "PBEsol+U (U = 4.38 eV on Mo) perturbation theory, at 0 K, in its magnetic order and averaged over that order's domains", "program": "dft", "known_error": "In our tests of PBEsol on magnetic insulators, nearly all with a U, the electronic permittivity was typically 17% above the measured one (17 crystals, whose mean errors ran from 5 to 40%), and the static one typically 15% off, mostly too high, and at worst by about 43% (19, many measured at room temperature), but no tested crystal had a moment on a 4d or 5d metal."}, "notes": ["The indices and the reflectance, at normal incidence, hold well below the gap and above the vibrations, and the polarisability is by Clausius and Mossotti's relation.", "Tensors have x along a and y in the plane of a and b, and a Born tensor is that of the atom at its site's listed position, with a row for each direction of the field.", "The listed frequencies are harmonic, at Γ and transverse, with each degenerate set given once. Stability away from Γ wasn't calculated.", "The remaining notes are on the crystal's structure and ground state.", "The gap in r²SCAN+U may be too narrow, but a U on Mo or W can also open a gap in a crystal that is really a metal.", "r²SCAN+U can choose the wrong magnetic order, or give one to a crystal that really has none."], "caution": "The crystal's structure or ground state is in some doubt; see the notes after the results.", "values": {"static_permittivity": 8.9, "electronic_permittivity": 4.6, "ionic_permittivity": 4.3, "refractive_index": 2.15, "principal_refractive_indices": [2.145, 2.145, 2.145], "birefringence": 0.0, "reflectance_below_the_gap": 0.133, "electronic_polarisability_Å3_per_formula_unit": 11.0, "static_permittivity_tensor": [[8.9, 0, 0], [0, 8.9, 0], [0, 0, 8.9]], "electronic_permittivity_tensor": [[4.6, 0, 0], [0, 4.6, 0], [0, 0, 4.6]], "born_charges_e": [{"site": "Mg", "mean": 2.26}, {"site": "Mo", "mean": 2.96, "tensor": [[2.96, 0.61, 0.61], [0.61, 2.96, 0.61], [0.61, 0.61, 2.96]]}, {"site": "O", "mean": -2.04, "tensor": [[-2.04, 0.13, 0.13], [0.13, -2.04, 0.13], [0.13, 0.13, -2.04]]}], "infrared_active_frequencies_cm-1": [177, 345, 435, 560], "permittivity_that_each_adds": [0.2, 0.3, 3.06, 0.73], "other_optical_frequencies_cm-1": [148, 222, 288, 290, 406, 413, 420, 430, 501, 553, 558, 603], "highest_polar_longitudinal_frequency_cm-1": 653}, "structure": {"origin_choice": 2, "cell": {"a": 8.783}, "sites": [["Mg", "8a", 0.125, 0.125, 0.125], ["Mo", "16d", 0.5, 0.5, 0.5], ["O", "32e", 0.2558, 0.2558, 0.2558]], "relaxed_in": "r²SCAN+U (U = 2.7 eV on Mo)", "starting_structure": "a calculated one from the Materials Project"}, "ground_state": {"method": "r²SCAN+U", "program": "dft", "energy_above_hull_meV_per_atom": 0, "magnetic_order": "antiferromagnetic"}, "notes_on_the_results": {"notes": ["Perturbation theory here doesn't take r²SCAN+U with spin, so the crystal was relaxed again in PBEsol+U, with a U of 4.38 eV on Mo. These results are for that crystal, and the structure that is given is the one from which it began. The new cell is 0.4% smaller, and its gap on the k-mesh is 2.77 eV.", "Of the 4.30 that the ions add to the mean permittivity, 3.06 comes from the vibration at 435 cm⁻¹ (kinetic energy 78% O and 22% Mo) and 0.73 from that at 560 cm⁻¹ (83% O and 11% Mo). The lowest vibration that adds 0.1 or more is at 177 cm⁻¹ (68% Mo, 17% O and 15% Mg), and adds 0.20. The polar vibrations' mean frequency, weighted by what each adds and taken over inverse squares, is 396 cm⁻¹.", "The lowest optical vibration's kinetic energy is 85% Mo and 15% O, and the highest one's 100% O.", "The structure's symmetry forbids piezoelectricity.", "The remaining notes are on the crystal's structure and ground state.", "In its magnetic order, a distortion strains the crystal by up to 0.9% and shifts atoms by up to 0.04 Å, which is averaged out in the structure that is given.", "A U works against bonds between atoms of Mo or W, and favours moments in their place: in our tests with r²SCAN, it removed the pairs of MoO₂'s measured structure, and took the real La₂Mo₂O₇ from 9 to 67 meV per atom above the hull. Here such atoms have moments and lie near enough to bond, so those moments, the structure and any gap may be false, and the crystal may seem more stable than it is."]}, "run_times": {"this_property": ["PBEsol+U single point, 2 runs (28 atoms, spin-polarised): 21 s (36 k-points) and 2.2 min (108 k-points) on 4 vCPUs.", "PBEsol+U relaxation (28 atoms, 36 k-points, spin-polarised, 5 steps): 39 s on 16 vCPUs (Intel Xeon).", "PBEsol+U single point with band energies, 2 runs (28 atoms, 108 k-points, spin-polarised): 22 s (bands at 12 k-points) and 29 s (bands at 42 k-points) on 16 vCPUs (AMD EPYC).", "PBEsol+U DFPT Γ-point phonons, permittivity and Born charges with their ground state (28 atoms, 75 k-points, 144-point k-mesh for the field's response in a reduced basis, spin-polarised): 16 min on 16 vCPUs (AMD EPYC).", "Together these used 4.7 vCPU-hours."]}}